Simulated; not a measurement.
{"formula": "PrAu2Al2", "space_group": "P4/nmm", "property": "Mössbauer parameters", "of": {"nucleus": "197Au"}, "method": {"name": "r²SCAN", "program": "our DFT code", "known_error": "Those of linear gold(I) were 11 to 38% too small, and those of square-planar gold(III) up to 1.9 mm/s off, most of all where the measured one is near zero."}, "notes": ["Spin–orbit coupling is left out, which can move the gradients at and beside Au. In our tests it moved some heavy elements' by next to nothing, and Bi's in Bi₂Se₃ by over half.", "The line was fitted to shifts from −1.47 to +2.45 mm/s, so one outside that range may be further off.", "The remaining notes are on the crystal's structure and ground state.", "Pr is calculated as trivalent, with its 4f electrons held in the core, so their moment and levels are left out. Its PAW file is pslibrary's, regenerated with an added f projector that was set by agreement with VASP.", "The ground state's values with spin–orbit coupling are our DFT code's without it, plus the changes that VASP finds in r²SCAN, since our DFT code can't add it with our PAW files that hold 4f electrons in the core."], "values": {"sites": {"Au1": {"isomer_shift_mm_per_s": null, "quadrupole_splitting_mm_per_s": -1.29, "Vzz_1e21_V_per_m2": -12.2, "asymmetry": 0, "Vzz_axis": "along c"}, "Au2": {"isomer_shift_mm_per_s": null, "quadrupole_splitting_mm_per_s": 0.75, "Vzz_1e21_V_per_m2": 7.07, "asymmetry": 0, "Vzz_axis": "along c (towards a neighbouring Al)"}}}, "structure": {"origin_choice": 2, "cell": {"a": 4.416, "c": 10.448}, "sites": [["Pr", "2c", 0.25, 0.25, 0.2494], ["Au", "2a", 0.75, 0.25, 0], ["Au", "2c", 0.25, 0.25, 0.6296], ["Al", "2b", 0.75, 0.25, 0.5], ["Al", "2c", 0.25, 0.25, 0.87]], "relaxed_in": "r²SCAN", "starting_structure": "a calculated one from the Materials Project"}, "ground_state": {"method": "r²SCAN", "program": "our DFT code", "energy_above_hull_meV_per_atom": 0, "magnetic_order_without_4f_moments": "none"}, "notes_on_the_results": {"notes": ["The parameters are for atoms at rest. Velocities are for the γ ray of 77.3 keV. The splitting has the sign of eQVzz, for the ground level's tabulated quadrupole moment Q of +547 mb (Stone, IAEA, INDC(NDS)-0833, 2021). A site's number counts its element's sites in the structure's order.", "At Au1 the isomer shift comes out as +4.09 mm/s.", "At Au2 the isomer shift comes out as +5.36 mm/s.", "By Löwdin's projections in our DFT code, Au1's d orbitals hold 9.60 electrons, and dxy + dx²−y² − (dxz + dyz)/2 − dz² is +0.02, with z along the axis of Vzz; Au2's d orbitals hold 9.53 electrons, and dxy + dx²−y² − (dxz + dyz)/2 − dz² is 0.00, with z along the axis of Vzz. These counts move charge from anions to cations, so they compare only between sites with like neighbours, and to about 0.03 electron. A positive imbalance makes Vzz more positive, but uneven p orbitals, which aren't counted, often outweigh it.", "The isomer shift is against a source in Pt, from the density at the nucleus by a straight line that is fitted to the measured shifts of 12 sites. It misses those by nearly a fifth of their range, so the shift isn't given as a value. Any hyperfine field from the 4f moments of Pr is left out."]}, "run_times": {"this_property": ["Our DFT code, r²SCAN single point with electric field gradients (10 atoms, 1,960 k-points): 62 s on 4 vCPUs (Intel Xeon).", "Our DFT code, r²SCAN single point with electric field gradients on a coarser k-mesh as a check (10 atoms, 968 k-points): 36 s on 4 vCPUs (Intel Xeon).", "Our DFT code, r²SCAN single point (10 atoms, 432 k-points): 21 s on 4 vCPUs (AMD EPYC).", "Together these used 7.9 vCPU-minutes."]}}